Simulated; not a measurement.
{"formula": "Li2SrGeS4", "space_group": "I-42m", "property": "point defect", "of": {"defect": "La on Sr's site"}, "method": {"name": "HSE06 supercell at one k-point, with the atoms held where r²SCAN left them after a search in PBEsol, and corrected for its size", "program": "VASP 6.6.1, with our DFT code for the band gap and the permittivities, and pydefect 0.10.1 for the correction"}, "notes": ["Charges from +1 to −1 were calculated, in a supercell of 48 atoms whose images lie 10.2 Å apart. There, at one mean-value k-point, away from Γ, VASP relaxed eleven defect structures with PBEsol, and then, with r²SCAN, the best at each charge that the defect held. A relaxation stops, often at its first step in the second functional, once it is predicted to gain under 4 meV more in the first or 8 meV in the second, and that gain is counted. One that runs out of steps may have up to 50 meV left. The size correction (after Kumagai and Oba) uses a static permittivity of 8.7 to 9.9 by axis.", "VASP then ran HSE06 on four of the defect's structures and on the perfect cell, with the atoms held. Those are the states that were stable in r²SCAN or might become so, with any other spin that lay lowest in PBEsol but that neither of the two could hold, and the hybrid hasn't tested any other charge. The valence-band top is the perfect cell's highest level, moved by r²SCAN's step from its k-point to the true top, and the gap of 3.2 eV is HSE06's by our DFT code.", "This La has its usual valence at a charge of +1, so at −1 the last electrons may be trapped on the host's atoms beside it. Only the nearest neighbours are listed, so longer bonds may be left out.", "The remaining notes are on the crystal's structure and ground state.", "The gap in r²SCAN is typically 20 to 30% too narrow, by our tests."], "caution": "Some of these results are doubtful; see the notes after them.", "structure": {"cell": {"a": 6.56, "c": 7.822}, "sites": [["Li", "4d", 0, 0.5, 0.25], ["Sr", "2a", 0, 0, 0], ["Ge", "2b", 0, 0, 0.5], ["S", "8i", 0.1959, 0.1959, 0.3379]], "relaxed_in": "r²SCAN", "starting_structure": "a measured one from the Crystallography Open Database"}, "values": {"host_band_gap_eV": 3.25, "stable_charges": null, "transition_levels": [{"charges": "+1/-1", "above_valence_band_eV": null, "below_conduction_band_eV": null}]}, "ground_state": {"method": "r²SCAN", "program": "our DFT code", "energy_above_hull_meV_per_atom": 0, "magnetic_order": "none"}, "notes_on_the_results": {"notes": ["As the Fermi level rises through the gap, the defect's charge seems to go from +1 to −1. (+1/−1) isn't settled: at a charge of 0, the study in r²SCAN, with self-interaction taken out, traps its electron, and the hybrid binds it less than that study does, and by under 0.6 eV if at all, on a structure from that study. Whatever that state's energy, the charges +1 and −1 cross 3.15 eV above the valence-band top and 0.10 eV below the conduction-band bottom, so the donor level is at least that deep. The charge of −1 may not be stable at all, since the state at a charge of 0 may lie lower.", "Counting from the valence-band top, the study from r²SCAN's energies, in the same gap, has (+1/0) at 2.82 eV. That study's energy at a charge of 0 isn't plain r²SCAN's, whose self-interaction tends to spread a carrier. The trapped electron's energy is taken from its orbital, as calculated in the same structure without that carrier. Not all of that study's levels are settled.", "At a charge of +1, it has 8 S at 3.03 to 3.12 Å, where Sr had 8 S at 3.09 to 3.21 Å. At a charge of −1, it has 8 S at 2.60 to 3.26 Å, where Sr had 8 S at 3.09 to 3.21 Å.", "With self-interaction taken out, the study in r²SCAN traps an electron 0.42 eV from the conduction-band bottom, at a charge of 0. Methods can differ by half an eV or more on such a carrier, even on one structure.", "Where La has a partly filled d or f shell, its levels are less sure, since its structures and spins come from semilocal functionals, and a hybrid too can misplace such a shell. At a charge of −1 the extra electrons spread widely from each of the search's usual starting structures that settled in PBEsol, whose conduction band lies too low. So four distorted starting structures were relaxed again at a k-point where that band lies 0.48 eV higher. The lowest structure that kept those electrons localised was relaxed in r²SCAN at the usual k-point, and kept them there too.", "These further numbers aren't settled. A state at a charge of 0 isn't counted, since a carrier is bound less than in r²SCAN with its self-interaction taken out. If it is counted, then by HSE06's own states, at +1, 0 and −1, the metastable (+1/0) lies 0.03 eV below the conduction-band bottom.", "No starting structure put a second electron into the first one's distortion, so a state with two may lie lower than any here, which would deepen its level or add one.", "HSE06 often makes so wide a gap too narrow, by a few tenths of an eV or, in the widest, by over 2 eV, so levels may lie further from one edge or both than is given, and one just inside the true gap may be missed."], "on_the_method": {"known_error": "Twenty donors' levels were 0.13 eV from measured ones on average, but the eight deeper than 0.1 eV were 0.3 off and the worst 1.2."}}, "run_times": {"this_property": ["Our DFT code, r²SCAN single point (8 atoms, 75 k-points): 6 s on 4 vCPUs (Intel Xeon).", "Our DFT code, HSE06 single point with band energies (8 atoms, 75 k-points, bands at 3 k-points): 24 s on 16 vCPUs (AMD EPYC).", "Our DFT code, r²SCAN single point with band energies (8 atoms, 5×5×5 k-mesh, bands at 4 k-points): 5 s on 4 vCPUs (Intel Xeon).", "Our DFT code, r²SCAN DFPT Γ-point phonons, permittivity and Born charges with their ground state (8 atoms, 5×5×5 k-mesh, further k-points of its own for the field's response): 18 s on 16 vCPUs (AMD EPYC).", "pydefect, finite-size charge corrections, 19 runs: 1 to 3 s each on 4 vCPUs (AMD EPYC), summing to 42 s.", "Its runs, timed or not, include those on the perfect crystal, and the semilocal search for the defect's structures."]}}